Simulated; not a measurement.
{"formula": "NbSe3", "space_group": "P2_1/m", "property": "band gap", "method": {"name": "HSE06, without phonons or spin–orbit coupling", "program": "dft", "known_error": "In our tests HSE06 closed several narrow gaps, of up to 0.3 eV, and an optical one of 0.75 eV. A zero can also be false where the real crystal has a lower symmetry."}, "notes": ["The calculation keeps the crystal's symmetry, so it could miss a gap that needs orbitals or charges to order, or atoms to pair."], "values": {"band_gap_eV": 0.0}, "measured": ["Measured: band gap 0 eV (a metal, no gap)."], "structure": {"cell": {"a": 10.09, "b": 3.494, "c": 15.584, "beta": 108.19}, "sites": [["Nb", "2e", 0.0354, 0.25, 0.3826], ["Nb", "2e", 0.334, 0.25, 0.0391], ["Nb", "2e", 0.3882, 0.25, 0.7066], ["Se", "2e", 0.1234, 0.25, 0.5672], ["Se", "2e", 0.4063, 0.25, 0.2242], ["Se", "2e", 0.4617, 0.25, 0.906], ["Se", "2e", 0.5809, 0.25, 0.4124], ["Se", "2e", 0.7549, 0.25, 0.5857], ["Se", "2e", 0.7787, 0.25, 0.2517], ["Se", "2e", 0.828, 0.25, 0.0752], ["Se", "2e", 0.8391, 0.25, 0.9251], ["Se", "2e", 0.934, 0.25, 0.7368]], "relaxed_in": "r²SCAN+rVV10", "starting_structure": "a measured one from the Crystallography Open Database"}, "ground_state": {"method": "r²SCAN+rVV10", "program": "dft", "energy_above_hull_meV_per_atom": 0, "band_gap_eV": 0.0, "magnetic_order": "none"}, "run_times": {"this_property": ["HSE06 single point with band energies (24 atoms, 30 k-points, bands at 5 k-points): 3.8 min on 32 vCPUs (AMD EPYC).", "HSE06 single point (24 atoms, 30 k-points): 4.9 min on 32 vCPUs (Intel Xeon).", "Together these used 4.6 vCPU-hours."]}}